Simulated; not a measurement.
{"material": "amorphous SiO₂/largely crystalline HfO₂ with an oxide layer of 75% Th and 25% Al", "family": "dipole layers between amorphous silica and largely crystalline hafnia", "design": {"dopant": "Th", "codopant": "Al", "share": 25}, "added_cations_1e14_per_cm2": {"Al": 1.81, "Th": 5.44}, "method": "Learned potentials made this structure. NEP89 quenched the two films, and PET-MAD relaxed them, and then, with every mass set to 25 u, melted the middle of the stack at 5000 K, held it at 3200 K for 4.5 ps, cooled it to 1400 K in 9 ps and then to 100 K, and relaxed it. r²SCAN at 500 eV (PAW, Γ point, dipole correction) then relaxed it for up to 12 steps, towards 0.12 eV/Å. Atoms tagged 0 stayed where the potentials put them, and those tagged 2 moved as one body. The undoped stacks' and crystalline oxides' values were calculated beforehand in the DFT code, with the same PAW files. A threshold shift is the vacuum step of a blank, which is the same stack with a layer of HfO₂, less this stack's.", "check_against_measurements": "This method missed its check: for six elements, differences between mean shifts were 0.32 V off, where 0.25 was allowed and predicting no change gives 0.44. That supports a large change's direction, and not its size. The other quantities are unchecked. Measured with Al alone, in other stacks: +40 mV for each 10¹⁴/cm² (Suarez-Segovia et al., IEEE Electron Device Letters), and +0.12 V for 0.56 nm of its oxide (Zheng et al., IEEE Transactions on Electron Devices, 2022). No measured shift was compared for Th.", "limits": "There is no silicon channel, gate metal or fixed charge, and the layer was put at the interface by hand. The potentials have no explicit long-range electrostatics. PET-MAD's energies favour large dipoles more than r²SCAN's do, so it probably exaggerates differences between layers. The slab's free faces can set its gap. The melt's height is fixed by an assumed volume for each oxide, which the added thickness mostly repeats.", "note": "This is one small glass. Its step scatters from glass to glass by 0.6 to 1.2 V, depending on the layer, so only the mean of many is a prediction. A state's shares are as the DFT code divides it among the atoms, and another division would give other shares.", "zero_of_the_shifts": "The blank only adds HfO₂ to HfO₂, which should shift nothing, yet its vacuum step lies 0.26 ± 0.05 V from that of the stack with no layer, for an unknown cause. So the zero of these shifts is unsure by about that much, and those from the blank were mostly more negative than the measured ones. This layer's mean shift is negative from the blank and positive from the stack with no layer, so the calculation doesn't show which way it moves a threshold.", "threshold_shift_of_all_cells_V": {"mean": -0.252, "standard_error": 0.064, "cells": 127, "mean_from_the_stack_with_no_layer": 0.019}, "r2SCAN": {"vacuum_step_hafnia_less_silica_eV": -1.11, "slab_gap_eV": 4.241, "highest_filled_state_shares": {"O": 0.95, "Si": 0.0, "Hf": 0.05, "Th": 0.0, "Al": 0.0}, "lowest_empty_state_shares": {"O": 0.46, "Si": 0.02, "Hf": 0.1, "Th": 0.41, "Al": 0.01}, "threshold_shift_V": -0.304, "largest_force_left_eV_per_angstrom": 0.111, "dopants": {"Al": {"effective_coordination_number": 3.92, "oxygen_bond_angstrom": 1.765, "share_of_its_oxygens_on_Si": 0.62, "share_of_its_oxygens_on_Hf": 0.5}, "Th": {"effective_coordination_number": 5.11, "oxygen_bond_angstrom": 2.325, "share_of_its_oxygens_on_Si": 0.32, "share_of_its_oxygens_on_Hf": 0.71}}, "Si_O_Si_bridges": 40, "oxygens_on_one_Si": 16, "O_O_bonds": 0}, "structure_from_the_learned_potentials": {"cell_angstrom": [10.5, 10.5, 29.0], "elements": "O O O O O Si Si O Si Si Si O Si Si O O O Si O Si Si O O Si Si Si O O O O O Si O O O O O O O O Si O O O Si O O O O O O O O Si O O O Si Si O Si Si Si O Si O Si O O O O O Hf O O O Hf O Hf O O O O O O O Hf O O O Hf Hf O O O O Hf O O O O O O Hf Hf O Hf O Hf O O Hf O O Hf Hf O O Hf O Hf O Hf O Hf O Hf O O Hf O Hf O O Hf O O O O O O O Hf Hf Th O Th O Th O O O Th Al O Th O O O O O Th O Al O O O", "tags": "10101100000011110010110100110001001100111010000101011100101101001011011021122222121211221221222121211111111222211122211221121112221212122121121111111111111111111111111", "positions_angstrom": [[9.388, 7.439, 9.957], [6.463, 9.793, 5.025], [8.414, 6.064, 12.01], [7.145, 3.904, 5.406], [8.773, 2.467, 15.836], [9.302, 0.821, 8.764], [5.062, 9.721, 5.863], [4.737, 3.018, 5.949], [2.286, 0.317, 5.943], [1.471, 7.931, 7.212], [6.609, 5.971, 8.298], [3.157, 4.156, 7.679], [2.208, 5.613, 11.854], [8.547, 6.136, 10.425], [1.172, 8.157, 8.816], [3.156, 4.493, 12.608], [5.326, 6.929, 7.924], [5.747, 4.28, 6.141], [2.744, 7.153, 12.234], [3.699, 2.698, 7.139], [0.045, 8.6, 9.912], [4.432, 0.737, 10.58], [3.79, 0.089, 5.307], [9.024, 2.948, 14.306], [8.681, 3.822, 5.974], [6.807, 9.943, 8.292], [9.834, 10.009, 9.522], [4.774, 9.101, 11.96], [4.597, 8.189, 5.753], [6.177, 4.528, 7.692], [0.676, 4.201, 8.318], [4.159, 2.2, 9.906], [8.748, 3.639, 7.594], [8.982, 10.395, 5.086], [0.747, 5.386, 12.544], [6.992, 6.036, 9.866], [1.889, 9.407, 6.654], [8.011, 6.479, 7.578], [9.744, 2.199, 9.515], [7.67, 0.77, 8.705], [2.165, 4.157, 9.04], [4.516, 2.015, 8.358], [6.66, 10.491, 18.884], [9.978, 0.842, 7.302], [9.97, 1.032, 5.686], [5.452, 10.163, 7.402], [8.366, 7.775, 5.263], [5.078, 3.325, 10.58], [2.732, 6.909, 6.96], [0.664, 8.864, 11.387], [0.962, 0.732, 5.079], [3.973, 8.322, 14.255], [2.592, 2.78, 9.872], [4.25, 7.722, 12.72], [9.45, 2.54, 5.327], [2.49, 1.681, 6.816], [6.865, 10.346, 14.224], [7.912, 9.303, 5.604], [5.556, 10.126, 10.964], [6.232, 9.341, 9.694], [9.066, 6.73, 6.318], [7.715, 0.574, 13.018], [4.341, 6.862, 6.614], [4.889, 5.607, 5.709], [6.364, 10.171, 17.322], [9.337, 5.275, 5.636], [9.731, 3.691, 8.86], [5.228, 6.507, 12.427], [0.046, 7.358, 6.648], [2.235, 5.328, 10.211], [9.248, 4.752, 9.955], [7.828, 9.237, 7.238], [9.674, 9.39, 22.435], [1.117, 3.528, 16.198], [1.903, 8.142, 16.558], [0.287, 0.64, 22.155], [7.006, 7.64, 23.526], [5.854, 2.39, 23.965], [4.415, 2.388, 22.446], [3.046, 9.382, 23.908], [7.841, 2.428, 18.607], [0.602, 5.89, 23.971], [5.646, 6.392, 16.685], [5.855, 5.893, 23.965], [8.814, 4.608, 14.189], [10.096, 4.075, 18.321], [7.006, 4.141, 23.531], [3.045, 5.885, 23.919], [4.116, 9.303, 20.334], [0.288, 4.138, 22.158], [9.671, 2.39, 22.438], [2.816, 7.67, 19.869], [3.009, 0.638, 21.96], [5.534, 4.138, 22.149], [3.046, 2.381, 23.924], [10.267, 9.613, 15.58], [9.673, 5.89, 22.434], [4.26, 4.461, 18.234], [0.602, 2.388, 23.975], [9.509, 2.312, 20.403], [1.855, 0.694, 17.446], [2.338, 0.662, 14.028], [10.116, 7.834, 18.2], [4.582, 4.36, 16.256], [3.839, 7.63, 16.264], [4.929, 9.551, 16.75], [0.604, 9.52, 17.481], [5.536, 7.636, 22.14], [4.417, 5.886, 22.445], [3.012, 7.626, 21.959], [8.293, 2.394, 23.903], [8.736, 7.646, 19.712], [5.711, 4.77, 14.539], [4.24, 5.952, 20.362], [1.754, 7.636, 23.544], [1.753, 4.135, 23.551], [8.262, 4.14, 21.946], [1.712, 9.248, 19.294], [8.37, 8.986, 14.931], [8.262, 0.644, 21.946], [7.003, 0.641, 23.528], [4.17, 2.456, 20.303], [0.5, 2.339, 17.71], [8.293, 9.391, 23.896], [3.08, 4.179, 19.812], [4.813, 2.196, 13.342], [5.621, 6.184, 18.793], [3.01, 4.128, 21.967], [0.603, 9.388, 23.972], [4.419, 9.386, 22.437], [9.849, 0.616, 18.172], [1.755, 0.636, 23.546], [9.294, 9.46, 20.308], [0.29, 7.641, 22.15], [8.619, 4.054, 19.76], [5.854, 9.39, 23.958], [8.294, 5.894, 23.898], [3.975, 7.498, 18.29], [8.264, 7.638, 21.943], [6.23, 1.175, 16.582], [6.905, 4.901, 19.473], [5.532, 0.64, 22.144], [8.425, 0.724, 19.678], [7.361, 5.671, 15.627], [0.852, 9.29, 13.504], [7.627, 9.372, 16.71], [4.603, 0.623, 14.724], [6.823, 0.377, 11.688], [2.061, 2.976, 14.134], [9.087, 10.186, 13.195], [10.465, 2.539, 13.745], [3.737, 2.634, 15.711], [5.617, 4.302, 12.423], [7.376, 2.482, 16.942], [6.594, 3.996, 16.71], [3.192, 0.615, 19.477], [7.922, 2.19, 13.293], [7.424, 7.33, 14.596], [1.822, 2.704, 19.166], [9.48, 5.881, 20.297], [10.067, 7.52, 13.953], [0.598, 5.866, 17.247], [3.107, 5.745, 15.913], [9.688, 5.954, 13.184], [9.024, 5.943, 16.63], [6.944, 7.625, 19.039], [1.831, 5.867, 19.246]]}, "structure_after_r2SCAN": {"cell_angstrom": [10.5, 10.5, 29.0], "elements": "O O O O O Si Si O Si Si Si O Si Si O O O Si O Si Si O O Si Si Si O O O O O Si O O O O O O O O Si O O O Si O O O O O O O O Si O O O Si Si O Si Si Si O Si O Si O O O O O Hf O O O Hf O Hf O O O O O O O Hf O O O Hf Hf O O O O Hf O O O O O O Hf Hf O Hf O Hf O O Hf O O Hf Hf O O Hf O Hf O Hf O Hf O Hf O O Hf O Hf O O Hf O O O O O O O Hf Hf Th O Th O Th O O O Th Al O Th O O O O O Th O Al O O O", "tags": "10101100000011110010110100110001001100111010000101011100101101001011011021122222121211221221222121211111111222211122211221121112221212122121121111111111111111111111111", "positions_angstrom": [[9.391, 7.427, 9.962], [6.463, 9.793, 5.025], [8.446, 5.997, 12.003], [7.145, 3.904, 5.406], [9.018, 2.317, 15.761], [9.31, 0.805, 8.771], [5.062, 9.721, 5.863], [4.737, 3.018, 5.949], [2.286, 0.317, 5.943], [1.471, 7.931, 7.212], [6.609, 5.971, 8.298], [3.157, 4.156, 7.679], [2.269, 5.57, 11.818], [8.56, 6.118, 10.422], [1.176, 8.15, 8.806], [3.251, 4.47, 12.535], [5.326, 6.929, 7.924], [5.747, 4.28, 6.141], [2.771, 7.121, 12.223], [3.699, 2.698, 7.139], [0.057, 8.582, 9.914], [4.446, 0.725, 10.56], [3.79, 0.089, 5.307], [9.201, 2.787, 14.21], [8.681, 3.822, 5.974], [6.807, 9.943, 8.292], [9.84, 9.99, 9.52], [4.773, 9.075, 11.898], [4.597, 8.189, 5.753], [6.177, 4.528, 7.692], [0.676, 4.201, 8.318], [4.157, 2.19, 9.898], [8.748, 3.639, 7.594], [8.982, 10.395, 5.086], [0.814, 5.308, 12.492], [7.006, 6.019, 9.86], [1.889, 9.407, 6.654], [8.011, 6.479, 7.578], [9.754, 2.187, 9.514], [7.674, 0.766, 8.709], [2.168, 4.144, 9.03], [4.516, 2.015, 8.358], [6.877, 10.338, 18.724], [9.978, 0.842, 7.302], [9.97, 1.032, 5.686], [5.452, 10.163, 7.402], [8.366, 7.775, 5.263], [5.1, 3.329, 10.498], [2.732, 6.909, 6.96], [0.734, 8.804, 11.356], [0.962, 0.732, 5.079], [4.078, 8.245, 14.17], [2.585, 2.759, 9.865], [4.315, 7.666, 12.633], [9.45, 2.54, 5.327], [2.49, 1.681, 6.816], [6.967, 10.14, 14.111], [7.912, 9.303, 5.604], [5.571, 10.109, 10.93], [6.237, 9.309, 9.671], [9.066, 6.73, 6.318], [7.83, 0.407, 12.945], [4.341, 6.862, 6.614], [4.889, 5.607, 5.709], [6.573, 10.001, 17.169], [9.337, 5.275, 5.636], [9.736, 3.675, 8.855], [5.278, 6.468, 12.294], [0.046, 7.358, 6.648], [2.275, 5.328, 10.175], [9.248, 4.732, 9.946], [7.828, 9.237, 7.238], [9.868, 9.274, 22.286], [1.276, 3.413, 16.039], [2.071, 8.062, 16.352], [0.481, 0.524, 22.006], [7.2, 7.523, 23.376], [6.049, 2.274, 23.816], [4.609, 2.272, 22.296], [3.24, 9.265, 23.758], [8.014, 2.302, 18.485], [0.796, 5.774, 23.822], [5.814, 6.239, 16.594], [6.049, 5.777, 23.816], [8.931, 4.435, 14.086], [10.281, 3.953, 18.168], [7.201, 4.024, 23.382], [3.239, 5.768, 23.77], [4.279, 9.179, 20.187], [0.482, 4.022, 22.009], [9.866, 2.274, 22.288], [2.987, 7.545, 19.732], [3.203, 0.522, 21.811], [5.729, 4.022, 22.0], [3.24, 2.264, 23.775], [10.424, 9.512, 15.442], [9.867, 5.774, 22.284], [4.472, 4.33, 18.13], [0.797, 2.271, 23.826], [9.718, 2.188, 20.25], [2.001, 0.57, 17.291], [2.504, 0.494, 13.931], [10.304, 7.692, 18.044], [4.731, 4.209, 16.158], [4.003, 7.487, 16.148], [5.107, 9.422, 16.625], [0.761, 9.391, 17.338], [5.73, 7.52, 21.99], [4.612, 5.77, 22.295], [3.206, 7.51, 21.81], [8.488, 2.278, 23.754], [8.921, 7.529, 19.568], [5.78, 4.704, 14.432], [4.423, 5.842, 20.226], [1.949, 7.519, 23.395], [1.947, 4.019, 23.402], [8.457, 4.024, 21.797], [1.896, 9.119, 19.13], [8.537, 8.774, 14.766], [8.456, 0.528, 21.796], [7.197, 0.524, 23.379], [4.348, 2.335, 20.161], [0.664, 2.208, 17.541], [8.488, 9.274, 23.746], [3.258, 4.052, 19.668], [4.787, 2.157, 13.242], [5.801, 6.088, 18.681], [3.204, 4.012, 21.818], [0.798, 9.272, 23.823], [4.614, 9.27, 22.288], [10.011, 0.481, 18.024], [1.949, 0.52, 23.397], [9.499, 9.336, 20.161], [0.485, 7.524, 22.001], [8.816, 3.936, 19.611], [6.049, 9.274, 23.809], [8.489, 5.778, 23.748], [4.134, 7.378, 18.15], [8.459, 7.522, 21.794], [6.467, 1.0, 16.422], [7.117, 4.785, 19.253], [5.727, 0.524, 21.994], [8.614, 0.598, 19.539], [7.493, 5.534, 15.522], [1.084, 9.124, 13.489], [7.803, 9.151, 16.558], [4.778, 0.499, 14.622], [6.857, 0.327, 11.647], [2.257, 2.812, 13.996], [9.185, 10.013, 13.065], [10.632, 2.398, 13.61], [3.889, 2.48, 15.646], [5.707, 4.251, 12.344], [7.578, 2.324, 16.812], [6.752, 3.795, 16.499], [3.348, 0.496, 19.334], [8.045, 2.012, 13.28], [7.504, 7.159, 14.447], [2.018, 2.595, 18.982], [9.669, 5.765, 20.15], [10.15, 7.384, 13.925], [0.764, 5.722, 17.097], [3.261, 5.616, 15.826], [9.752, 5.838, 13.138], [9.162, 5.83, 16.485], [7.122, 7.522, 18.931], [2.026, 5.744, 19.086]]}, "run_times": ["melt and quench of 2 cells with the learned potential PET-MAD, 64 runs (167 atoms): 3,600 to 5,682 s each on 4 vCPUs (AMD EPYC).", "r²SCAN relaxation, 127 runs (167 atoms): 162 to 1,112 s each on 16 vCPUs (AMD EPYC, Intel Xeon).", "HSE06 single point, 4 runs (167 atoms): 688 to 862 s each on 16 vCPUs (AMD EPYC, Intel Xeon)."]}